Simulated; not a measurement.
{"formula": "MgAl2S4", "space_group": "Pnma", "property": "point defect", "of": {"defect": "Si on Al's site", "site": ["Al", "4c", 0.4149, 0.25, 0.91]}, "method": {"name": "HSE06 supercell at one k-point, with the atoms held where r²SCAN left them after a search in PBEsol, and corrected for its size", "program": "VASP 6.6.1, with our DFT code for the band gap and the permittivities, and pydefect 0.10.1 for the correction", "known_error": "Twenty donors' levels were 0.13 eV from measured ones on average, but the eight deeper than 0.1 eV were 0.3 off and the worst 1.2."}, "notes": ["Only the nearest neighbours are listed, so longer bonds may be left out.", "The remaining notes are on the crystal's structure and ground state.", "The gap in r²SCAN is typically 20 to 30% too narrow, by our tests."], "caution": "Some of these results are doubtful; see the notes after them.", "structure": {"cell": {"a": 12.549, "b": 7.234, "c": 5.925}, "sites": [["Mg", "4c", 0.2347, 0.25, 0.4979], ["Al", "4a", 0, 0, 0], ["Al", "4c", 0.4149, 0.25, 0.91], ["S", "4c", 0.0739, 0.25, 0.7711], ["S", "4c", 0.4158, 0.25, 0.2868], ["S", "8d", 0.158, 0.5048, 0.2396]], "relaxed_in": "r²SCAN", "starting_structure": "a measured one from the Crystallography Open Database"}, "values": {"host_band_gap_eV": 4.06, "stable_charges": [1, -1], "transition_levels": [{"charges": "+1/-1", "above_valence_band_eV": 3.19, "below_conduction_band_eV": 0.87}]}, "ground_state": {"method": "r²SCAN", "program": "our DFT code", "energy_above_hull_meV_per_atom": 0, "magnetic_order": "none"}, "notes_on_the_results": {"notes": ["Charges from +1 to −1 were calculated, in a supercell of 112 atoms whose images lie 13.9 Å apart. There, at one mean-value k-point, away from Γ, VASP relaxed 13 defect structures with PBEsol, and then, with r²SCAN, the best at each charge that the defect held. A relaxation stops, often at its first step in the second functional, once it is predicted to gain under 4 meV more in the first or 8 meV in the second, and that gain is counted. One that runs out of steps may have up to 50 meV left. The size correction (after Kumagai and Oba) uses a static permittivity of 9.3 to 10.1 by axis. Of two sites it is on the one that is lowest at a charge of +1, by 0.80 eV in PBEsol. Its other charges were started only there, and on another site its levels may differ.", "VASP then ran HSE06 on four of the defect's structures and on the perfect cell, with the atoms held. Those are the states that were stable in r²SCAN or might become so, and the hybrid hasn't tested any other charge. The valence-band top is the perfect cell's highest level, moved by r²SCAN's step from its k-point to the true top, and the gap of 4.1 eV is HSE06's by our DFT code.", "As the Fermi level rises through the gap, the defect's charge goes from +1 to −1. (+1/−1) lies 3.19 eV above the valence-band top and 0.87 eV below the conduction-band bottom. It takes more than one electron at once (negative U), and there the charge 0 lies 0.50 eV higher.", "Counting from the valence-band top, the study from r²SCAN's energies, in the same gap, has (+1/−1) at 3.24 eV.", "At a charge of +1, it has 4 S at 2.13 to 2.16 Å, where Al had 4 S at 2.23 to 2.27 Å. At a charge of −1, it has 3 S at 2.17 to 2.22 Å and 1 Al at 2.53 Å, where Al had 4 S at 2.23 to 2.27 Å (of which 1 S is now 3.68 Å away), and lies 1.4 Å off the site.", "HSE06 often makes so wide a gap too narrow, by a few tenths of an eV or, in the widest, by over 2 eV, so levels may lie further from one edge or both than is given, and one just inside the true gap may be missed.", "The remaining notes are on the crystal's structure and ground state.", "Only estimates put some other structures of this formula higher, so one may still be lower. They rest on stored DFT results in ABINIT's r²SCAN, shifted by a fit to the scale of our DFT code's r²SCAN. Only the shift depends on structures that a learned potential relaxed."]}, "run_times": {"this_property": ["Our DFT code, r²SCAN single point (28 atoms, 16 k-points): 13 s on 4 vCPUs (AMD EPYC).", "Our DFT code, HSE06 single point with band energies (28 atoms, 18 k-points, bands at 4 k-points): 3.2 min on 16 vCPUs (AMD EPYC).", "Our DFT code, r²SCAN single point with band energies (28 atoms, 40 k-points, bands at 4 k-points): 18 s on 4 vCPUs (AMD EPYC).", "Our DFT code, r²SCAN DFPT Γ-point phonons, permittivity and Born charges with their ground state (28 atoms, 16 k-points, further k-points of its own for the field's response): 67 s on 16 vCPUs (AMD EPYC).", "pydefect, finite-size charge corrections, 18 runs: 2 to 4 s each on 4 vCPUs, summing to 46 s.", "Its runs, timed or not, include those on the perfect crystal, and the semilocal search for the defect's structures."]}}